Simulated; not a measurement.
{"subject": "A step of wet etching: the Ge–Ge bond of GeH₂(GeH₃)–GeH₃, attacked in water by H₂O₂ with HF, as an oxidant, with 3 further water molecules", "context": "The cluster is a free molecule that stands for one site of germanium, with no lattice to hold it. The etchant is met in mixtures of HF and H₂O₂. Clusters and etchants are crossed systematically, so this needn't be a workable etch, and one step's rate isn't a film's etch rate.", "cluster_smiles": "[GeH3][GeH2:1][GeH3:2]", "etchant_smiles": "[OH:3][OH:4].F", "numbered_atoms": "1 is the centre, 2 leaves it, and 3 or an atom like it attacks, and parts from 4. Protons on N, O, S and halogens are free to move, so the names are of the starting forms.", "total_charge": 0, "method": {"search": "A learned potential (OrbMol-v2), with a correction for the solvent that we fitted to DFT, searched at random for the complexes, intermediates and saddles, with protons passing directly or by way of the other molecules. It kept only paths on which the named etchant breaks the named bond, though a water may bind the centre too, and which leave the cluster's other bonds whole. So an attack by another of the molecules, on another bond or on a capping group may be faster. Most of that search ran on a quicker network that we taught to copy the potential, which then refined the lowest. A further search sought only a 1,2-shift, in which the oxidant's O binds one end of the bond, and the other end moves on to it as the oxidant splits. All structures are closed shells, so no path by way of radicals, or of the solid's own electrons and holes, was searched.", "structures_and_vibrations": "B3LYP-D4 in PySCF, in a C-PCM continuum of water with SMD's radii (but at least 2 Å for metals), then converged the lowest candidates, followed each saddle downhill to both its ends by relaxations in short steps, and gave the vibrations, by differences of its forces. Its basis is def2-SVP on H to F, and def2-TZVP on heavier atoms without the main groups' f functions, with diffuse functions on N, chalcogens and halogens. Every structure, vibration and energy here is from DFT or beyond. ", "energies": "Final energies are single points by PySCF, in the def2-TZVPD basis with density fitting, in SMD's continuum of water at 25 °C, with SMD18's radii for Br and I and at least 2 Å for each metal. Elements past Kr have def2's scalar-relativistic core potentials, and there is no other relativity, no spin–orbit coupling and no counterpoise correction. The second continuum is C-PCM, with 1.2 times the van der Waals radii (1.32 Å for H, and at least 2.4 Å for metals) and no surface tensions. The values in a vacuum are on the same structures. There most ions with two or more negative charges don't bind their last electrons, which only the basis holds in. CCSD(T) is a composite estimate of its basis limit in a vacuum, with ωB97M-V's solvation energy added: Hartree–Fock in quadruple zeta, MP2's correlation extrapolated from triple and quadruple zeta (both by PySCF), and Psi4's DLPNO-CCSD(T) less its local MP2 in triple zeta, with its normal cut-offs, but for a tight one on pairs and looser ones on triples. The bases are jun-cc-pV(n+d)Z for H, B to F and Al to Cl, cc-pwCVnZ for the d block, and aug-cc-pwCVnZ less its highest diffuse shell for the heavier p block, with core potentials from Cu on. The d block's outer cores and the heavier p block's d shells are correlated, and other cores are frozen. On 14 small reactions of ours, the local approximation was 0.014 eV (0.6% of their mean size) from canonical CCSD(T) on average, and at most 0.04 eV (3%), and bound every complex a little too weakly.", "charges_and_bond_orders": "Charges, Wiberg's bond orders (both in intrinsic atomic orbitals) and frontier levels are ωB97M-V's in SMD. Atoms are numbered by their lines in that point's own structure, and angles are in degrees.", "free_energies": "A free energy adds to each method's energy the zero-point and thermal terms of a rigid rotor and harmonic oscillator, with Grimme's free-rotor entropy for soft modes, at 1 mol/L. Each state is the lowest arrangement that was found for it, with no symmetry number or entropy of conformers, so values are for one bond. Changes of conformer and of hydrogen bonds, the moves of protons away from an intermediate's centre or within the reactants' and products' complexes, and a metal's uptake of water are all taken to be fast.", "barriers_and_rates": "The barrier is the largest rise in free energy along the path, from the separate reactants, their complex, or any intermediate that is reached before that rise's top. B3LYP-D4, with estimated thermal terms, judges which minima off the path are so reached. But where such a minimum seemed deep enough to raise the barrier, and its way in lay within about 30 kJ/mol of that top, ωB97M-V at 25 °C settles it for all methods. Every method's barrier is along the path that is lowest by ωB97M-V, which needn't be its own lowest. Rates are Eyring's, with no tunnelling or recrossing. The continuum is that of pure water at 25 °C at every temperature, which is a rough stand-in for a hot or concentrated bath, and its own entropy is counted in the energy. Bringing molecules together costs a gas's entropy here, so a barrier from the separate reactants probably grows too fast with temperature, by roughly 15 kJ/mol in 100 K, and these rates give no reliable activation energy."}, "known_errors": "These calculations missed their check against measurements, in every method. On 31 measured rates of molecules in water, ωB97M-V's barriers are 13 kJ/mol (17%) off on average, which is over a hundredfold in rate. It orders 49 of 53 clearly different pairs of molecules' rates rightly, but its differences are about as far off as the measured ones are large. Against 19 etch rates of Si, Ge and their compounds, each taken as one site's barrier, it's 27 kJ/mol (30%) off, and orders only 16 of 21 clear pairs rightly, so it doesn't predict selectivities. Its 22 activation energies are 30 kJ/mol (51%) too low on average. No molecule tested an oxidation, fluoride's attack on Si, or any bond of Si or Ge but Si–O, and nothing tested HfO₂, ZrO₂, a low-k film or any III–V compound but AlN. For bonds of Ge, ωB97M-V rightly makes SiGe slower than Si in TMAH, but with a barrier 40 kJ/mol (46%) too high. That of Ge in H₂O₂ is 57 (83%) too high, which wrongly makes it slower than Si there, though it really etches far faster. In our oxidations by peroxides, ωB97M-V is on average 14 kJ/mol (about 12% of the barrier) above CCSD(T) at 100 highest saddles whose O–O is over 1.7 Å, by up to 49, but on average level with it at 292 shorter ones. So a barrier with a long O–O is probably too high, and its choice between two mechanisms with unlike O–O lengths is unreliable. The products' complex is the lowest oxidised form that was found, which may lie further steps beyond the last saddle. In our own tests, three new searches in place of the one, with an earlier and less thorough way of following them up, moved 102 barriers by 4 kJ/mol (6%) on average, 13 of them by over 10, and by at most 26. Converging and vibrating the structures again in a triple-zeta basis on every atom moved 21 smaller cases' barriers by 1.2 kJ/mol (1.4%) on average, and by at most 4. The forces leave out the grid's response. Adding it, on a finer grid, moved 34 structures' free energies by 0.3 kJ/mol on average (0.4% of a typical barrier), and by at most 3.", "separate_reactants": {"about": "The zero of every level is the cluster alone at 1 mol/L, and the etchant together with its waters at 1 mol/L, each in the continuum. That leaves out the coming together of HF and H₂O₂ from a dilute bath, whose free energy is +10 kJ/mol by ωB97M-V at 1 mol/L, from three waters round each.", "cluster": {"centre": "Ge2", "centre's_charge": 0.15, "centre's_neighbours": [{"atoms": "Ge2–Ge3", "group": "GeH₃, which leaves", "length_ang": 2.437, "bond_order": 0.99, "charge": 0.28}, {"atoms": "Ge2–Ge1", "group": "GeH₃", "length_ang": 2.437, "bond_order": 0.99, "charge": 0.28, "angle_from_the_leaving_atom": 111}, {"atoms": "Ge2–H7", "group": "H", "length_ang": 1.546, "bond_order": 0.97, "charge": -0.08, "angle_from_the_leaving_atom": 110}, {"atoms": "Ge2–H8", "group": "H", "length_ang": 1.546, "bond_order": 0.97, "charge": -0.08, "angle_from_the_leaving_atom": 110}], "highest_filled_eV": -9.348, "lowest_empty_eV": 1.337}, "etchant_with_its_waters": {"molecules": "H₂O₂ + HF + 3 H₂O", "highest_filled_eV": -10.851}}, "mechanism": "oxidation in one step", "lowest_path_found": [{"point": "the reactants' complex", "molecules": "Ge₃H₈ + H₂O₂ + HF + 3 H₂O", "free_energy_at_25_C_kJ_per_mol": {"ωB97M-V": 20.7, "PBE0-D3(BJ)": 18.9, "r²SCAN-D4": 21.7, "LC-ωPBE-D3(BJ)": 16.7, "ωB97M-V in C-PCM": 38.7}, "energy_without_thermal_terms_by_ωB97M-V_kJ_per_mol": -20.9, "centre": "Ge2", "centre's_charge": 0.14, "centre's_neighbours": [{"atoms": "Ge2–Ge3", "group": "GeH₃, which leaves", "length_ang": 2.437, "bond_order": 1.0, "charge": 0.27}, {"atoms": "Ge2–Ge1", "group": "GeH₃", "length_ang": 2.436, "bond_order": 0.99, "charge": 0.27, "angle_from_the_leaving_atom": 110}, {"atoms": "Ge2–H13", "group": "H", "length_ang": 1.546, "bond_order": 0.97, "charge": -0.07, "angle_from_the_leaving_atom": 109}, {"atoms": "Ge2–H14", "group": "H", "length_ang": 1.542, "bond_order": 0.96, "charge": -0.08, "angle_from_the_leaving_atom": 110}], "imaginary_modes_counted_as_real_per_cm": ["45i"]}, {"point": "saddle 1", "what": "Between the two ends of its descents, Ge2–O5 forms, Ge3–O5 forms, Ge2–Ge3 breaks, O4–O5 breaks, H20 moves from F6 to O4 and H22 moves from O5 to O7.", "unstable_mode_per_cm": "674i", "that_mode_mostly_changes": ["O4–H20", "F6–H20", "O4–O5"], "free_energy_at_25_C_kJ_per_mol": {"ωB97M-V": 165.7, "PBE0-D3(BJ)": 142.0, "r²SCAN-D4": 101.0, "LC-ωPBE-D3(BJ)": 192.4, "ωB97M-V in C-PCM": 168.1}, "energy_without_thermal_terms_by_ωB97M-V_kJ_per_mol": 125.3, "centre": "Ge2", "centre's_charge": 0.25, "centre's_neighbours": [{"atoms": "Ge2–Ge3", "group": "GeH₃(O), which leaves", "length_ang": 2.594, "bond_order": 0.71, "charge": 0.38}, {"atoms": "Ge2–Ge1", "group": "GeH₃", "length_ang": 2.465, "bond_order": 0.92, "charge": 0.26, "angle_from_the_leaving_atom": 96}, {"atoms": "Ge2–O5", "group": "OH(Ge)(O)", "length_ang": 2.391, "bond_order": 0.24, "charge": -0.41, "hydrogen_bonds_accepted": 0, "angle_from_the_leaving_atom": 58}, {"atoms": "Ge2–H13", "group": "H", "length_ang": 1.539, "bond_order": 0.96, "charge": -0.08, "angle_from_the_leaving_atom": 111}, {"atoms": "Ge2–H14", "group": "H", "length_ang": 1.538, "bond_order": 0.96, "charge": -0.07, "angle_from_the_leaving_atom": 121}], "other_changing_bonds": [{"atoms": "Ge3–O5", "length_ang": 2.415, "bond_order": 0.22}, {"atoms": "O4–O5", "length_ang": 1.766, "bond_order": 0.66}, {"atoms": "O4–H20", "length_ang": 1.231, "bond_order": 0.4}, {"atoms": "O5–H22", "length_ang": 1.025, "bond_order": 0.67}, {"atoms": "F6–H20", "length_ang": 1.121, "bond_order": 0.43}]}, {"point": "the products' complex", "molecules": "Ge₃H₈O + HF + 4 H₂O", "free_energy_at_25_C_kJ_per_mol": {"ωB97M-V": -335.5, "PBE0-D3(BJ)": -323.0, "r²SCAN-D4": -331.6, "LC-ωPBE-D3(BJ)": -336.1, "ωB97M-V in C-PCM": -320.9}, "energy_without_thermal_terms_by_ωB97M-V_kJ_per_mol": -386.7, "centre": "Ge2", "centre's_charge": 0.67, "centre's_neighbours": [{"atoms": "Ge2–Ge3", "group": "GeH₃(O), which leaves", "length_ang": 3.239, "bond_order": 0, "charge": 0.81}, {"atoms": "Ge2–Ge1", "group": "GeH₃", "length_ang": 2.432, "bond_order": 0.98, "charge": 0.27}, {"atoms": "Ge2–O4", "group": "O(Ge)", "length_ang": 1.84, "bond_order": 0.7, "charge": -0.89, "hydrogen_bonds_accepted": 2}, {"atoms": "Ge2–H13", "group": "H", "length_ang": 1.544, "bond_order": 0.94, "charge": -0.1}, {"atoms": "Ge2–H14", "group": "H", "length_ang": 1.543, "bond_order": 0.94, "charge": -0.1}]}], "barrier": {"at_25_C_kJ_per_mol": {"ωB97M-V": 165.7, "PBE0-D3(BJ)": 142.0, "r²SCAN-D4": 101.0, "LC-ωPBE-D3(BJ)": 192.4, "ωB97M-V in C-PCM": 168.1}, "range_over_the_methods_kJ_per_mol": 91.4, "that_range_as_percent_of_ωB97M-V's_barrier": 55, "by_ωB97M-V_it_runs": "from the separate reactants to saddle 1", "its_parts_by_ωB97M-V_kJ_per_mol": {"energy_in_a_vacuum": 127.8, "the_continuum": -2.5, "zero_point_energy": -8.2, "thermal_enthalpy": 3.6, "minus_T_times_entropy": 45.0}, "the_same_rise_by_the_structures'_B3LYP-D4_kJ_per_mol": 133.0}, "rates": [{"celsius": 25, "barrier_by_ωB97M-V_kJ_per_mol": 165.7, "log10_of_the_rate_per_second_with_1_mol_per_L_of_etchant_with_its_parts_together": {"ωB97M-V": -16.2, "PBE0-D3(BJ)": -12.1, "r²SCAN-D4": -4.9, "LC-ωPBE-D3(BJ)": -20.9, "ωB97M-V in C-PCM": -16.7}}, {"celsius": 80, "barrier_by_ωB97M-V_kJ_per_mol": 174.6, "log10_of_the_rate_per_second_with_1_mol_per_L_of_etchant_with_its_parts_together": {"ωB97M-V": -13.0, "PBE0-D3(BJ)": -9.4, "r²SCAN-D4": -3.4, "LC-ωPBE-D3(BJ)": -16.9, "ωB97M-V in C-PCM": -13.3}}], "rival_saddles": [{"between_the_same_states_as": "saddle 1", "point": "saddle 2", "what": "Between the two ends of its descents, Ge2–O5 forms, Ge3–O5 forms, Ge2–Ge3 breaks, O4–O5 breaks and H20 moves from F6 to O4.", "unstable_mode_per_cm": "712i", "that_mode_mostly_changes": ["O4–H20", "F6–H20", "O4–O5"], "free_energy_at_25_C_kJ_per_mol": {"ωB97M-V": 170.8, "PBE0-D3(BJ)": 146.3, "r²SCAN-D4": 107.5, "LC-ωPBE-D3(BJ)": 196.3, "ωB97M-V in C-PCM": 178.4}, "energy_without_thermal_terms_by_ωB97M-V_kJ_per_mol": 125.5, "centre": "Ge2", "centre's_charge": 0.21, "centre's_neighbours": [{"atoms": "Ge2–Ge3", "group": "GeH₃(O), which leaves", "length_ang": 2.592, "bond_order": 0.71, "charge": 0.4}, {"atoms": "Ge2–Ge1", "group": "GeH₃", "length_ang": 2.445, "bond_order": 0.97, "charge": 0.28, "angle_from_the_leaving_atom": 101}, {"atoms": "Ge2–O5", "group": "OH(Ge)(O)", "length_ang": 2.593, "bond_order": 0.19, "charge": -0.41, "hydrogen_bonds_accepted": 0, "angle_from_the_leaving_atom": 53}, {"atoms": "Ge2–H13", "group": "H", "length_ang": 1.546, "bond_order": 0.96, "charge": -0.06, "angle_from_the_leaving_atom": 96}, {"atoms": "Ge2–H14", "group": "H", "length_ang": 1.537, "bond_order": 0.95, "charge": -0.07, "angle_from_the_leaving_atom": 129}], "other_changing_bonds": [{"atoms": "Ge3–O5", "length_ang": 2.32, "bond_order": 0.25}, {"atoms": "O4–O5", "length_ang": 1.756, "bond_order": 0.67}, {"atoms": "O4–H20", "length_ang": 1.201, "bond_order": 0.43}, {"atoms": "F6–H20", "length_ang": 1.148, "bond_order": 0.4}]}], "net_reaction": {"about": "That bond's reaction with the neutral reagent, between separate molecules in the continuum with no explicit water, each at 1 mol/L but for water, which is pure. The path's own products may differ from these, as by taking up water. Against eight measured equilibria, ωB97M-V's net reactions are 28 kJ/mol (109%) too favourable for the four in which HF replaces a borate's OH, and 6 (47%) off on average for the rest.", "smiles": "OO + [GeH3][GeH2][GeH3] >> O + [GeH3][O][GeH2][GeH3]", "free_energy_at_25_C_kJ_per_mol": {"ωB97M-V": -341.5, "PBE0-D3(BJ)": -325.2, "r²SCAN-D4": -334.5, "LC-ωPBE-D3(BJ)": -339.6, "CCSD(T)": -347.4, "ωB97M-V in C-PCM": -335.0}, "energy_without_thermal_terms_by_ωB97M-V_kJ_per_mol": -354.6}, "starts_in_the_search": 14100, "doubts": ["Some of these results are doubtful; see the notes after them."], "series": ["Ge–GeH₃, with H or GeH₃ on the centre, in which what changes is the number of GeH₃ groups on the centre", "Ge(GeH₃)–GeH₃, with H or OH on the centre, in which what changes is the number of OH groups on the centre", "Ge(GeH₃)–GeH₃, with H or F on the centre, in which what changes is the number of F groups on the centre", "MH₂ with two M′H₃ groups, one of which leaves, in which what changes is the elements M and M′", "GeH₂(GeH₃)–GeH₃ with each etchant"], "structures_ang": {"the separate cluster": ["Ge 0.078 -1.775 1.013", "Ge -0.942 0.286 0.205", "Ge 0.616 1.564 -1.163", "H 1.325 -1.458 1.865", "H -0.905 -2.591 1.881", "H 0.518 -2.656 -0.175", "H -2.202 -0.053 -0.624", "H -1.400 1.145 1.406", "H -0.028 2.865 -1.689", "H 1.074 0.728 -2.376", "H 1.867 1.945 -0.344"], "the reactants' complex": ["Ge -0.414 2.657 1.729", "Ge 1.296 1.038 1.105", "Ge 2.205 1.563 -1.095", "O -3.377 -1.323 0.958", "O -2.526 -0.196 1.252", "F -1.505 -3.239 0.714", "O 2.262 -2.274 -0.709", "O -1.510 0.168 -1.270", "O -0.398 -2.331 -1.178", "H -1.500 2.754 0.639", "H 0.221 4.054 1.895", "H -1.096 2.279 3.061", "H 2.439 1.076 2.145", "H 0.712 -0.389 1.117", "H 1.085 1.558 -2.159", "H 2.842 2.969 -1.088", "H 3.284 0.551 -1.537", "H -2.738 -2.077 0.940", "H -2.167 0.040 0.359", "H -0.983 -2.845 -0.130", "H 2.362 -1.910 0.186", "H 2.711 -1.628 -1.277", "H -0.878 0.895 -1.398", "H -2.178 0.285 -1.964", "H 0.583 -2.272 -1.025", "H -0.732 -1.404 -1.270"], "saddle 1": ["Ge -2.801 0.533 3.383", "Ge -0.679 0.167 2.182", "Ge -1.652 -1.448 0.401", "O 2.218 -0.948 -0.353", "O 0.629 -0.655 0.358", "F 1.646 -1.899 -2.427", "O 0.237 1.357 -1.282", "O 2.999 1.654 -0.836", "O 0.017 -0.127 -3.587", "H -2.569 1.461 4.597", "H -3.829 1.188 2.440", "H -3.368 -0.812 3.878", "H 0.312 -0.554 3.113", "H -0.137 1.549 1.779", "H -3.120 -1.408 0.907", "H -1.089 -2.858 0.632", "H -1.667 -1.051 -1.081", "H 2.541 -0.020 -0.494", "H 0.584 -0.850 -3.226", "H 1.916 -1.433 -1.443", "H 1.164 1.673 -1.275", "H 0.421 0.128 -0.270", "H 3.679 1.773 -1.518", "H 3.300 2.183 -0.080", "H 0.123 0.908 -2.156", "H -0.872 -0.509 -3.641"], "the products' complex": ["Ge -2.349 1.861 1.305", "Ge -0.962 2.406 -0.616", "Ge 1.381 0.853 -2.225", "O 0.215 1.006 -0.820", "O -1.031 -1.506 -0.607", "F 2.819 -1.590 0.811", "O 1.237 0.057 1.475", "O -0.871 -1.521 2.114", "O 1.324 -2.929 -1.052", "H -1.480 1.729 2.568", "H -3.373 2.993 1.511", "H -3.098 0.540 1.058", "H -1.737 2.498 -1.948", "H -0.088 3.666 -0.436", "H 0.693 -0.039 -3.269", "H 1.633 2.276 -2.749", "H 2.637 0.205 -1.631", "H 0.882 0.467 0.637", "H -0.686 -0.591 -0.715", "H -0.247 -2.070 -0.800", "H 2.125 -0.843 1.111", "H 0.468 -0.462 1.836", "H -1.060 -1.575 1.141", "H -1.629 -1.047 2.491", "H 1.916 -2.519 -0.384", "H 1.279 -3.865 -0.806"], "saddle 2": ["Ge 2.010 -2.085 2.115", "Ge 2.061 0.228 1.326", "Ge -0.265 1.054 2.116", "O -0.423 2.185 -1.536", "O 0.256 1.404 -0.118", "F -2.709 1.698 -1.312", "O -2.894 -0.928 -0.997", "O -0.206 -1.048 -1.088", "O 0.658 0.409 -3.252", "H 3.437 -2.672 2.113", "H 1.129 -2.922 1.166", "H 1.427 -2.161 3.538", "H 2.886 1.171 2.231", "H 2.667 0.271 -0.087", "H -0.456 2.575 2.193", "H -1.521 0.299 1.661", "H 0.087 0.550 3.550", "H -0.030 1.609 -2.256", "H 0.095 0.465 -0.463", "H -1.590 1.924 -1.427", "H -3.246 -1.113 -0.113", "H -2.909 0.058 -1.080", "H 0.172 -1.767 -0.558", "H -1.195 -1.133 -1.021", "H 0.405 -0.314 -2.636", "H 0.154 0.244 -4.064"]}, "notes_on_the_results": {"doubts": ["The structures' own method gives a barrier 33 kJ/mol lower, so ωB97M-V's own saddle may lie elsewhere."]}, "run_times": ["search by a learned potential (OrbMol-v2) plus a model of solvation, 3 runs (26 atoms): 295 to 496 s each on 32 vCPUs (AMD EPYC, Intel Xeon).", "convergence of saddles, with the descents to their ends, by B3LYP-D4 in C-PCM water, in PySCF, 3 runs (26 atoms): 965 to 1,311 s each on 8 vCPUs (AMD EPYC).", "relaxation of the lowest candidates by B3LYP-D4 in C-PCM water, in PySCF, 2 runs (26 atoms): 542 to 581 s each on 8 vCPUs (Intel Xeon).", "vibrations by B3LYP-D4 in C-PCM water, in PySCF, 5 runs (12 to 26 atoms): 108 to 1,521 s each on 16 vCPUs (AMD EPYC, Intel Xeon).", "def2-TZVPD single points in PySCF, in four functionals in SMD water, and in ωB97M-V also in C-PCM and a vacuum, 11 runs (3 to 26 atoms): 18 to 1,244 s each on 4 vCPUs (AMD EPYC, Intel Xeon).", "search by a learned potential (OrbMol-v2) plus a model of solvation, 4 runs (11 to 15 atoms): 83 to 381 s each on 16 vCPUs (AMD EPYC).", "relaxation of the lowest candidates by B3LYP-D4 in C-PCM water, in PySCF, 6 runs (3 to 15 atoms): 17 to 161 s each on 4 vCPUs (AMD EPYC, Intel Xeon).", "vibrations by B3LYP-D4 in C-PCM water, in PySCF, 5 runs (3 to 15 atoms): 7 to 336 s each on 4 vCPUs (AMD EPYC).", "search by a learned potential (OrbMol-v2) plus a model of solvation, 2 runs (3 to 4 atoms): 10 to 60 s each on 4 vCPUs (AMD EPYC)."]}